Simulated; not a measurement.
{"formula": "YBi2O4Cl", "space_group": "P4/mmm", "property": "electronic permittivity and Born charges", "method": {"name": "HSE06 perturbation theory, with the ions held, on the structure from r²SCAN", "program": "dft", "known_error": "In our tests of HSE06 on 19 crystals without moments, the electronic permittivity was typically 2% from the measured one, and at worst 35% too low."}, "notes": ["The indices and the reflectance, at normal incidence, hold well below the gap and above the vibrations, and the polarisability is by Clausius and Mossotti's relation. A single permittivity is a mean over directions, and the single index and the reflectance follow from the mean electronic permittivity. The principal indices are listed lowest first, and the birefringence is their spread.", "Tensors have x along a and y in the plane of a and b, and a Born tensor is that of the atom at its site's listed position, with a row for each direction of the field.", "The structure's stability wasn't tested in HSE06.", "The values leave out spin–orbit coupling.", "The remaining notes are on the crystal's structure and ground state.", "The gap in r²SCAN is typically 20 to 30% too narrow, by our tests.", "With spin–orbit coupling a gap in r²SCAN is usually too narrow, so it needn't be nearer the real one than the gap without."], "structure": {"cell": {"a": 3.86, "c": 8.981}, "sites": [["Y", "1a", 0, 0, 0], ["Bi", "2h", 0.5, 0.5, 0.2773], ["O", "4i", 0, 0.5, 0.1538], ["Cl", "1b", 0, 0, 0.5]], "relaxed_in": "r²SCAN", "starting_structure": "a measured one from the Crystallography Open Database"}, "values": {"electronic_permittivity": 4.84, "refractive_index": 2.2, "principal_refractive_indices": [2.101, 2.248, 2.248], "birefringence": 0.147, "reflectance_below_the_gap": 0.141, "electronic_polarisability_Å3_per_formula_unit": 17.9, "electronic_permittivity_tensor": [[5.05, 0, 0], [0, 5.05, 0], [0, 0, 4.42]], "born_charges_e": [{"site": "Y", "mean": 4.06, "tensor": [[3.63, 0, 0], [0, 3.63, 0], [0, 0, 4.91]]}, {"site": "Bi", "mean": 4.23, "tensor": [[4.98, 0, 0], [0, 4.98, 0], [0, 0, 2.71]]}, {"site": "O", "mean": -2.67, "tensor": [[-3.76, 0, 0], [0, -2.11, 0], [0, 0, -2.14]]}, {"site": "Cl", "mean": -1.83, "tensor": [[-1.85, 0, 0], [0, -1.85, 0], [0, 0, -1.78]]}]}, "ground_state": {"method": "r²SCAN", "program": "dft", "energy_above_hull_meV_per_atom": 0, "magnetic_order": "none"}, "run_times": {"this_property": ["HSE06 single point (8 atoms, 32 k-points): 9 s on 16 vCPUs (AMD EPYC).", "HSE06 DFPT permittivity and Born charges with their ground state (8 atoms, 32 k-points, 256-point k-mesh for the field's response in a reduced basis, 400-point k-mesh for the sum of the electric susceptibility, 18-point k-mesh for the exact exchange in that response): 5.5 min on 32 vCPUs (AMD EPYC).", "Together these used 3.0 vCPU-hours."]}}